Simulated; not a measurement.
{"formula": "Mg2Co2Ge", "space_group": "P4/mbm", "property": "electric field gradients and quadrupole couplings", "method": {"name": "r²SCAN", "program": "dft", "known_error": "In our tests on 74 crystals, none a known magnet or with a U, 83 quadrupole couplings lay typically 10% from the measured ones, but small ones can be far off, and in four salts with nearly degenerate d orbitals Fe's Mössbauer splittings were mostly 1.6 to 3 times too large."}, "notes": ["The gradients are for atoms at rest. Vzz is the tensor's principal value of largest size. A coupling is the size of eQVzz/h, for the isotope's tabulated quadrupole moment Q (Stone, IAEA, INDC(NDS)-0833, 2021).", "The gradients are those of the magnetic state, whose order, uneven filling of the orbitals or slight distortion can give a site a gradient or an asymmetry that the structure's symmetry forbids. Where it makes a site's atoms differ, the largest is given. An NQR line leaves out the hyperfine field of that order, which would split it.", "The remaining notes are on the crystal's structure and ground state.", "r²SCAN puts the magnetic metals Cr, Fe and Co too low in energy beside many of their compounds, so one that has been made can seem unstable, most of all where that element is among its competing phases.", "r²SCAN can give a metal moments that are too large, or that the real one lacks, and can choose the wrong order."], "caution": "Some of these results are doubtful; see the notes after them.", "values": {"sites": {"Mg": {"Vzz_1e21_V_per_m2": 1.83, "asymmetry": 0.05, "isotope": "25Mg", "quadrupole_coupling_size_MHz": 8.81, "highest_NQR_line_MHz": 2.64}, "Co": {"Vzz_1e21_V_per_m2": 5.95, "asymmetry": 0.66, "Vzz_axis": "at right angles to c (towards a neighbouring Co)", "isotope": "59Co", "quadrupole_coupling_size_MHz": 60.4, "highest_NQR_line_MHz": 12.3}, "Ge": {"Vzz_1e21_V_per_m2": 13.9, "asymmetry": 0.0, "isotope": "73Ge", "quadrupole_coupling_size_MHz": 65.7, "highest_NQR_line_MHz": 11.0}}}, "structure": {"cell": {"a": 5.952, "c": 4.255}, "sites": [["Mg", "4g", 0.1692, 0.6692, 0], ["Co", "4h", 0.3674, 0.8674, 0.5], ["Ge", "2b", 0, 0, 0.5]], "relaxed_in": "r²SCAN", "starting_structure": "a calculated one from the Alexandria database"}, "ground_state": {"method": "r²SCAN", "program": "dft", "energy_above_hull_meV_per_atom": 168, "magnetic_order": "antiferromagnetic"}, "notes_on_the_results": {"notes": ["By Löwdin's projections, Co's d orbitals hold 8.05 electrons, and dxy + dx²−y² − (dxz + dyz)/2 − dz² is +0.24, with z along the axis of Vzz. These counts move charge from anions to cations, so they compare only between sites with like neighbours, and to about 0.03 electron. A positive imbalance makes Vzz more positive, but uneven p orbitals, which aren't counted, often outweigh it.", "At Mg and Ge, a coarser mesh of k-points may change the gradient by up to a quarter, or by 0.04 × 10²¹ V/m² where it is small."]}, "run_times": {"this_property": ["r²SCAN single point with electric field gradients, 2 runs (20 atoms, spin-polarised): 45 s (294 k-points) and 76 s (640 k-points) on 16 vCPUs (AMD EPYC).", "r²SCAN single point (20 atoms, 294 k-points, spin-polarised): 54 s on 16 vCPUs (AMD EPYC).", "Together these used 47 vCPU-minutes."]}}